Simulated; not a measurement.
{"formula": "LuGaO3", "space_group": "Pnma", "property": "orbital make-up of the electronic states", "method": {"name": "r²SCAN, with Löwdin's projections of the states", "program": "our DFT code", "known_error": "In our tests on 61 crystals, our DFT code and VASP agreed within 0.05 eV on a centre and 1 point on a share nine times in ten, but another choice of orbitals often changes a share by 10 to 60% of itself, and typically moves a centre by 0.1 eV, or by 0.3 for an early metal's d and 0.7 for a metal's p."}, "notes": ["Our DFT code projects the states on free atoms' orbitals, made orthogonal by Löwdin's method, and our own script averages over energy, so counts and shares are approximate.", "A shell's centre is the mean energy of the middle 80% of its filled states, over all its element's atoms, and its marks are the means around their 10% and 90% points. Its count includes its share of the bonds, so a formally empty shell has one too.", "What a shell has below the lowest energy that is counted, as in the 2s bands of N, O and F, is left out, so its count can be short.", "Energies are from the valence-band top, and states are counted down to −12 eV, or −17 for Ga 4s. A shell may have gaps between its marks, so its centre is a mean and needn't be a level. Weight in a distant band can pull a mark far out, and the centre too.", "The shares of the highest filled and the lowest empty state are means over any states that are degenerate with them. Those within 0.3 eV can differ, since a flatter band nearby can outweigh that state.", "The d shell of Lu is wide enough to take in part of the neighbours' states, so its weight in the filled states can be too high.", "r²SCAN puts Lu's filled 4f levels too high, so their centre is too shallow, and their share of the highest filled states can be too high.", "These states are calculated without spin–orbit coupling, which would split Lu 4f.", "The remaining notes are on the crystal's structure and ground state.", "Another structure of this formula, one from the Materials Project in space group P6_3cm, lies 22 meV per atom below the crystal.", "The gap in r²SCAN is typically 20 to 30% too narrow, by our tests."], "caution": "Some of these results are doubtful; see the notes after them.", "structure": {"cell": {"a": 5.498, "b": 7.494, "c": 5.176}, "sites": [["Lu", "4c", 0.0712, 0.25, 0.4793], ["Ga", "4a", 0, 0, 0], ["O", "4c", 0.4581, 0.25, 0.6173], ["O", "8d", 0.1938, 0.5594, 0.6911]], "relaxed_in": "r²SCAN", "starting_structure": "a calculated one from the Open Quantum Materials Database"}, "values": {"filled_shells": {"Lu 5d": {"electrons_per_atom": 1.2, "centre_eV": -2.48, "lower_mark_eV": -5.1, "upper_mark_eV": -0.6}, "Lu 4f": {"electrons_per_atom": 14.0, "centre_eV": -1.5, "lower_mark_eV": -1.9, "upper_mark_eV": -1.0}, "Ga 4s": {"electrons_per_atom": 0.5, "centre_eV": -5.5, "lower_mark_eV": -6.8, "upper_mark_eV": -2.4}, "Ga 4p": {"electrons_per_atom": 0.7, "centre_eV": -3.38, "lower_mark_eV": -5.0, "upper_mark_eV": -1.4}, "O 2p": {"electrons_per_atom": 4.9, "centre_eV": -1.83, "lower_mark_eV": -4.5, "upper_mark_eV": -0.2}}, "shares_within_0.3_eV_of_the_valence_band_top_percent": {"O 2p": 85, "Lu 4f": 10, "Lu 5d": 2, "the rest": 2}, "shares_within_0.3_eV_of_the_conduction_band_bottom_percent": {"Ga 4s": 39, "O 2p": 12, "Ga 4p": 1, "Lu 5d": 1, "the rest": 47}, "shares_of_the_highest_filled_state_percent": {"O 2p": 96, "Lu 4f": 2, "Lu 5d": 1, "the rest": 1}, "shares_of_the_lowest_empty_state_percent": {"Ga 4s": 38, "O 2p": 10, "the rest": 52}}, "ground_state": {"method": "r²SCAN", "program": "our DFT code", "energy_above_hull_meV_per_atom": 35, "magnetic_order": "none"}, "notes_on_the_results": {"notes": ["The rest of the states lies in shells that aren't named, such as most elements' outer s, or in no orbital, as between the atoms. At the conduction-band bottom it is so large that the named shells are a poor description. Most metals' empty p shells aren't projected on, so their neighbours' counts and shares take in part of that weight."]}, "run_times": {"this_property": ["Our DFT code, r²SCAN single point with density of states (20 atoms, 100 k-points, 880-point k-mesh for the density of states): 38 s on 16 vCPUs (AMD EPYC)."]}}